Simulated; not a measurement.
{"formula": "Ba2LaO3", "space_group": "Immm", "property": "phonon spectrum", "method": {"name": "harmonic phonons by finite displacements in r²SCAN", "program": "The DFT code for the forces and phonopy 4.13 for the interpolation, with our own scripts for the force constants and sums", "known_error": "In our tests on crystals that r²SCAN makes metals without moments, the entropy at 298 K was typically 2% from the measured one and at worst 13% too low (13 crystals), the highest optical frequency at Γ, without any longitudinal shift, typically 4% and at worst 14% (14), and the zone's boundary wasn't tested."}, "notes": ["The force constants are from frozen waves at 5 distinct wavevectors, on a superlattice that is at least 7 Å across.", "The electrons are smeared by 0.15 eV, which weakens any anomaly that comes from the Fermi surface.", "On a superlattice under 10 Å across the displacements may be off by 5% or more, since it has few of the long waves on which they rest.", "The sums over the modes are given whether or not the crystal survives to each temperature, and leave out anharmonicity, thermal expansion and the electrons' part.", "The k-points can move a metal's low modes far: in our tests a denser mesh raised one by half in one metal, and made a large imaginary one real in another.", "An instability that the Fermi surface causes between the calculated wavevectors could be missed, as could a weak one to a uniform strain.", "The Debye temperature is that of a Debye spectrum with the same mean frequency, and can lie far from the usual one, which rests on the sound waves.", "The dispersion's lines are in the reciprocal axes of the conventional cell, and run from Γ up to the wave that doubles the primitive cell. A point with * is interpolated, which is least sure for the lowest branches, and can make a real mode imaginary. On a superlattice under 10 Å across, a low mode with * can be off by half or more, as one was in our test of HfVGe.", "Wavevectors q are in the reciprocal axes of the conventional cell."], "caution": "Some of these results are doubtful; see the notes after them.", "structure": {"cell": {"a": 3.771, "b": 5.369, "c": 11.597}, "sites": [["Ba", "4i", 0, 0, 0.3318], ["La", "2a", 0, 0, 0], ["O", "2d", 0.5, 0, 0.5], ["O", "4j", 0.5, 0, 0.1399]], "relaxed_in": "r²SCAN", "starting_structure": "a calculated one from the Alexandria database"}, "values": {"has_imaginary_modes": false, "highest_frequency_cm-1": 344, "optical_frequencies_at_gamma_cm-1": [80, 87, 98, 115, 126, 135, 161, 227, 244, 249, 253, 269, 275, 297, 331], "frequencies_at_zone_boundary_cm-1": {"q = (1/2, 0, 1/2)": [54, 90, 90, 98, 99, 102, 116, 125, 132, 173, 218, 258, 261, 262, 263, 286, 308, 310], "q = (0, 0, 1)": [56, 62, 68, 76, 81, 93, 100, 101, 111, 170, 213, 244, 245, 256, 274, 278, 282, 291], "q = (0, 1/2, 1/2)": [60, 71, 76, 78, 83, 83, 116, 124, 162, 206, 215, 242, 248, 259, 273, 292, 302, 337], "q = (1/2, 1/2, 0)": [73, 83, 102, 105, 109, 116, 130, 143, 192, 197, 208, 243, 260, 274, 278, 314, 319, 344]}, "dispersion_cm-1": {"(ζ, 0, 0)": {"ζ = 0": [0, 0, 0, 80, 87, 98, 115, 126, 135, 161, 227, 244, 249, 253, 269, 275, 297, 331], "ζ = 1/4*": [51, 51, 70, 91, 99, 111, 114, 137, 141, 148, 234, 255, 257, 265, 267, 288, 289, 308], "ζ = 1/2*": [54, 82, 97, 99, 100, 102, 119, 124, 130, 173, 221, 257, 258, 262, 265, 290, 293, 320], "ζ = 3/4*": [63, 81, 84, 85, 87, 99, 109, 112, 140, 154, 233, 257, 262, 264, 269, 273, 276, 289], "ζ = 1": [56, 62, 68, 76, 81, 93, 100, 101, 111, 170, 213, 244, 245, 256, 274, 278, 282, 291]}, "(0, ζ, 0)": {"ζ = 0": [0, 0, 0, 80, 87, 98, 115, 126, 135, 161, 227, 244, 249, 253, 269, 275, 297, 331], "ζ = 1/4*": [23, 36, 59, 84, 92, 94, 104, 141, 146, 182, 221, 241, 248, 273, 274, 283, 293, 332], "ζ = 1/2*": [59, 65, 67, 77, 84, 87, 106, 149, 149, 206, 212, 237, 246, 273, 275, 299, 302, 328], "ζ = 3/4*": [55, 65, 71, 73, 90, 93, 112, 127, 131, 182, 211, 239, 245, 270, 274, 286, 290, 306], "ζ = 1": [56, 62, 68, 76, 81, 93, 100, 101, 111, 170, 213, 244, 245, 256, 274, 278, 282, 291]}, "(0, 0, ζ)": {"ζ = 0": [0, 0, 0, 80, 87, 98, 115, 126, 135, 161, 227, 244, 249, 253, 269, 275, 297, 331], "ζ = 1/4*": [18, 20, 32, 79, 85, 99, 111, 123, 133, 163, 226, 246, 247, 254, 270, 275, 289, 331], "ζ = 1/2*": [36, 37, 60, 78, 79, 100, 102, 115, 126, 167, 222, 245, 250, 255, 272, 272, 275, 323], "ζ = 3/4*": [50, 52, 73, 76, 82, 90, 100, 107, 117, 169, 216, 245, 249, 256, 268, 274, 276, 308], "ζ = 1": [56, 62, 68, 76, 81, 93, 100, 101, 111, 170, 213, 244, 245, 256, 274, 278, 282, 291]}}, "density_of_states": {"bin_width_cm-1": 20, "percent_of_modes": [0, 1, 3, 8, 14, 10, 8, 4, 3, 3, 2, 4, 9, 14, 7, 5, 2, 0]}, "mean_frequency_cm-1": 181, "mean_frequency_by_element_cm-1": {"Ba": 103, "La": 115, "O": 256}, "debye_temperature_of_the_mean_frequency_K": 348, "widest_gap_cm-1": 0, "zero_point_energy_meV_per_atom": 33.7, "vibrational_free_energy_meV_per_atom": {"50 K": 33, "100 K": 29, "200 K": 11, "298 K": -18, "600 K": -150, "1000 K": -383}, "vibrational_entropy_J_per_K_mol_atoms": {"50 K": 3.6, "100 K": 11.2, "200 K": 23.9, "298 K": 32.8, "600 K": 49.5, "1000 K": 62.1}, "isochoric_heat_capacity_J_per_K_mol_atoms": {"50 K": 7.1, "100 K": 14.8, "200 K": 21.2, "298 K": 23.1, "600 K": 24.5, "1000 K": 24.8}, "isochoric_specific_heat_at_298_K_J_per_g_K": 0.301, "mean_on_site_force_constant_N_per_m": {"Ba": 95, "La": 126, "O": 64}, "rms_displacement_along_one_axis_at_298_K_Å": {"Ba": 0.086, "La": 0.086, "O": 0.107}, "rms_displacement_along_one_axis_at_0_K_Å": {"Ba": 0.037, "La": 0.036, "O": 0.067}, "rms_displacement_by_axis_at_298_K_Å": {"Ba": {"a": 0.087, "b": 0.082, "c": 0.09}, "La": {"a": 0.069, "b": 0.103, "c": 0.082}, "O": {"a": 0.097, "b": 0.122, "c": 0.099}}}, "ground_state": {"method": "r²SCAN", "program": "dft", "energy_above_hull_meV_per_atom": 60, "magnetic_order": "none"}, "notes_on_the_results": {"notes": ["The zone's boundary is listed only where a wave doubles the cell. The softest mode there has 58% of its kinetic energy on La and 41% on O, and moves the atoms mostly along b. O moves furthest.", "The spectrum has no gap wider than 6 cm⁻¹.", "It's calculated as a metal, without LO–TO splitting, so if the real crystal has a gap, the top of each band of modes may be too low.", "The remaining notes are on the crystal's structure and ground state.", "The crystal's relaxation began in space group C2/c with 12 atoms in the primitive cell, and ended within 0.03 Å of the higher symmetry of space group Immm."]}, "run_times": {"this_property": ["r²SCAN single point, 32 runs: from 16 s (6 atoms, 840 k-points) to 52 s (12 atoms, 420 k-points) on 16 vCPUs (AMD EPYC), summing to 17 min.", "phonopy, phonon spectrum and thermal properties from given force constants (6 atoms): 2 s on 4 vCPUs (AMD EPYC).", "phonopy, phonon density of states from given force constants (6 atoms): 1 s on 4 vCPUs (AMD EPYC).", "phonopy, phonon dispersion from given force constants (6 atoms): 1 s on 4 vCPUs (AMD EPYC).", "Together these used 4.6 vCPU-hours."]}}